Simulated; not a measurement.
{"molecule": "RuCp(CO)", "what": "The cross section and rate for the ionisation of carbonyl(cyclopentadienyl)ruthenium by electrons, with its polarisability, in the gas", "formula": "C6H5ORu", "ligands": {"Cp": "cyclopentadienyl", "CO": "carbonyl"}, "about": "Each species is calculated as one molecule in vacuum, in its lowest form found. Molecules are chosen to fill series, and some have never been made.", "series": ["The ions of MCp(CO), in the gas", "The ions of Ru(CO)X, in the gas", "The ions of RuCp(CO)ₙ, in the gas"], "method": {"structure": "The lowest form found of the neutral, a doublet, from starts that the learned potential OrbMol-v2 proposed. It was relaxed in ωB97X-D3(BJ), in PySCF.", "cross_section": "The binary-encounter-Bethe (BEB) model of Kim and Rudd (Phys. Rev. A 50, 3954), a formula with no fitted constant, on the binding and kinetic energies of Hartree–Fock orbitals from PySCF 2.15.1. Those are in def2-TZVP. The level with the largest share (86%) of the orbital that ωB97X-D3(BJ)'s ion lacks is moved to ωB97M-V's vertical ionisation energy, as is any that lies above that, and the others keep Hartree–Fock's energies, which are often too deep. The rates depend strongly on those levels, so they're rougher than the peak. It's the total over all the ions that a collision gives, but leaves out excitation followed by autoionisation. Orbitals of like energies are listed together. Atoms beyond Ne have that basis uncontracted, and SBKJC core potentials, after Huo and Kim (Chem. Phys. Lett. 319, 576). Ionisation from those cores is left out.", "on_G₀W₀'s_levels": "The same sum, on ωB97X-D3(BJ)'s orbitals in that basis, with their binding energies from PySCF's G₀W₀ (density-fitted, by analytic continuation), and with no level moved. Each estimates a band of the photoelectron spectrum, without spin–orbit coupling, though beyond about 20 eV a real band often breaks up into satellites. Levels that DFT puts deeper than 40 eV only keep DFT's energies, and are marked so. A level's make-up is Löwdin's, in the free atoms' orbitals. Each spin has levels of its own, which only roughly stand for the ion's multiplets.", "dipole_and_polarisability": "ωB97M-V without its VV10 term, in PySCF, with all electrons in x2c-TZVPPall and diffuse functions. The polarisability is the electronic part alone, from the dipole in small static fields."}, "checks_against_measurements": ["On 1 measured peak cross section of a transition metal's compound, BEB on Hartree–Fock's levels is off by 0.30 Å² (2.0%), but that is too few to judge. BEB on G₀W₀'s levels is off by 9.7%.", "The rates, and the cross sections away from the peak, aren't checked.", "On 23 measured first photoelectron bands of transition metals' compounds (mostly closed shells), G₀W₀ is off by a mean of 0.25 eV (2.6%) and at most 0.7 eV, which passes the limit of 5% that was set beforehand. Their deeper levels aren't checked.", "On 16 measured polarisabilities (of hydrides, halides, three metallocenes and OsO4), ωB97M-V is off by a mean of 0.31 Å³ (3.6%), which passes the limit of 6% that was set beforehand, as do its trends. It had no case like this one, so this counts as unchecked."], "vertical_ionisation_energy_eV": {"ωB97M-V": 6.59, "PBE0-D3(BJ)": 6.67, "r²SCAN-D4": 6.69, "B2GP-PLYP-D3(BJ)": 6.52, "CCSD(T)": 6.54}, "Hartree–Fock_orbitals_[binding_eV,kinetic_eV,electrons]": [[7.3, 40.9, 1, "moved to the ionisation energy"], [8.8, 48.8, 1], [9.0, 44.8, 1], [9.5, 50.5, 1], [9.7, 44.6, 1], [10.1, 49.4, 1], [10.1, 60.3, 2], [10.7, 61.9, 1], [10.8, 48.6, 1], [11.9, 52.5, 1], [14.2, 31.7, 2], [14.5, 36.3, 4], [15.2, 34.2, 2], [15.6, 34.5, 2], [16.4, 51.5, 3], [16.9, 50.9, 2], [17.2, 50.5, 1], [19.5, 26.7, 2], [20.3, 36.0, 4], [21.1, 67.0, 2], [26.4, 41.3, 4], [31.9, 38.9, 2], [39.9, 76.9, 2], [58.2, 59.8, 2], [59.6, 59.5, 3], [60.4, 59.2, 1], [86.6, 37.0, 2], [306.4, 436.0, 12], [561.0, 794.4, 2]], "BEB_cross_section_Å²": {"8 eV": 0.214, "10 eV": 0.696, "12 eV": 1.8, "15 eV": 3.58, "20 eV": 7.16, "30 eV": 12.8, "50 eV": 17.6, "70 eV": 18.8, "100 eV": 18.5, "200 eV": 15.1, "500 eV": 9.02, "1000 eV": 5.52}, "its_peak": {"eV": 78, "Å²": 18.9}, "BEB_rate_coefficient_for_Maxwellian_electrons_m³_per_s": {"kT = 2 eV": {"value": 1e-15, "with_the_methods'_highest_and_lowest_ionisation_energies": [9.9e-16, 1.1e-15]}, "kT = 3 eV": {"value": 5.8e-15, "with_the_methods'_highest_and_lowest_ionisation_energies": [5.7e-15, 5.9e-15]}, "kT = 5 eV": {"value": 3e-14, "with_the_methods'_highest_and_lowest_ionisation_energies": [2.9e-14, 3e-14]}, "kT = 10 eV": {"value": 1.4e-13, "with_the_methods'_highest_and_lowest_ionisation_energies": [1.3e-13, 1.4e-13]}}, "on_G₀W₀'s_levels": {"G₀W₀_levels_[binding_eV,kinetic_eV,electrons,make-up]": [[6.6, 48.3, 1, "53% C 2p, 38% Ru 4d"], [7.2, 59.0, 1, "82% Ru 4d"], [7.6, 58.8, 1, "81% Ru 4d"], [7.9, 59.3, 1, "77% Ru 4d"], [8.3, 60.7, 2, "80% Ru 4d"], [8.6, 61.0, 1, "77% Ru 4d"], [9.8, 39.3, 3, "71% C 2p, 23% Ru 4d"], [10.4, 45.5, 1, "55% C 2p, 40% Ru 4d"], [13.3, 36.7, 6, "77% C 2p"], [13.9, 33.3, 2, "73% C 2p"], [14.3, 35.8, 2, "65% C 2p, 24% H 1s"], [14.7, 51.7, 4, "62% O 2p, 32% C 2p"], [14.8, 50.4, 2, "32% C 2p, 26% O 2p"], [17.8, 28.3, 2, "52% C 2p, 28% H 1s"], [17.9, 61.9, 2, "38% O 2p, 24% C 2s"], [18.2, 38.3, 4, "45% C 2p, 26% C 2s"], [22.8, 42.2, 4, "55% C 2s, 29% C 2p"], [27.1, 39.6, 2, "62% C 2s, 24% C 2p"], [33.4, 78.0, 2, "58% O 2s"], [51.9, 60.2, 3, "99% Ru 4p", "DFT's"], [52.8, 59.7, 3, "97% Ru 4p", "DFT's"], [75.8, 37.3, 2, "95% Ru 4s", "DFT's"], [280.5, 435.5, 12, "99% C 1s", "DFT's"], [524.1, 793.7, 2, "100% O 1s", "DFT's"]], "BEB_cross_section_Å²": {"8 eV": 0.306, "10 eV": 1.43, "12 eV": 2.96, "15 eV": 5.39, "20 eV": 9.97, "30 eV": 16.4, "50 eV": 21.5, "70 eV": 22.6, "100 eV": 22.0, "200 eV": 17.6, "500 eV": 10.4, "1000 eV": 6.36}, "its_peak": {"eV": 74, "Å²": 22.6}, "BEB_rate_coefficient_for_Maxwellian_electrons_m³_per_s": {"kT = 2 eV": 1.7e-15, "kT = 3 eV": 8.9e-15, "kT = 5 eV": 4.2e-14, "kT = 10 eV": 1.8e-13}, "agreement": "Its first level, at 6.57 eV, is within 1% of ωB97M-V's vertical ionisation energy. Its peak is 20% above that on Hartree–Fock's levels, and its rate at kT = 3 eV is 54% above theirs."}, "in_ωB97M-V": {"dipole_moment_D": 2.38, "mean_polarisability_Å³": 15.6}, "atoms_in_ωB97X-D3(BJ)_Å": "Ru 0.000 0.000 0.000; C 0.099 -2.079 0.547; C -0.932 -1.880 -0.460; C -0.295 -1.467 -1.664; C 1.107 -1.352 -1.392; C 1.356 -1.783 -0.049; H -0.061 -2.451 1.558; H -1.995 -2.080 -0.332; H -0.788 -1.251 -2.611; H 1.868 -1.044 -2.109; H 2.329 -1.844 0.438; C -1.202 0.577 1.312; O -1.979 0.811 2.132", "run_times": ["ωB97X-D3(BJ) relaxations of a neutral species, with its vibrations, and its single points in four functionals and with spin–orbit coupling, and its ions at that structure, its Hartree–Fock orbitals and its dipole in small fields, in PySCF (13 atoms): 1,457 s on 8 vCPUs (Intel Xeon).", "ωB97X-D3(BJ) single points of a neutral and its cation, with the neutral's Hartree–Fock orbitals and G0W0 levels, in PySCF (13 atoms): 203 s on 8 vCPUs (AMD EPYC)."]}